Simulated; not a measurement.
{"formula": "Mg15Zn", "space_group": "P-6m2", "property": "electric field gradients and quadrupole couplings", "method": {"name": "r²SCAN", "program": "dft", "known_error": "In our tests on 74 crystals, 83 quadrupole couplings of various elements lay typically 10% from the measured ones, and within 25% four times in five, though small ones can be far off."}, "caution": "Some of these results are doubtful; see the notes after them.", "structure": {"cell": {"a": 6.307, "c": 10.168}, "sites": [["Mg", "1a", 0, 0, 0], ["Mg", "2h", "1/3", "2/3", 0.2479], ["Mg", "3j", 0.5013, 0.4987, 0], ["Mg", "3k", 0.4982, 0.5018, 0.5], ["Mg", "6n", 0.8354, 0.1646, 0.2566], ["Zn", "1b", 0, 0, 0.5]], "relaxed_in": "r²SCAN", "starting_structure": "a calculated one from the Materials Project"}, "values": {"sites": null}, "ground_state": {"method": "r²SCAN", "program": "dft", "energy_above_hull_meV_per_atom": 19, "magnetic_order": "none"}, "notes_on_the_results": {"notes": ["The gradients are for atoms at rest. Vzz is the tensor's principal value of largest size, in 10²¹ V/m², and η its asymmetry. C_Q is the size of eQVzz/h, for ⁶⁷Zn, which has spin 5/2 and Q = +122 mb (Stone, IAEA, INDC(NDS)-0833, 2021). A site's number counts its element's sites in the structure's order. None is given as a value, since a gradient at Zn didn't settle.", "The gradient at Zn didn't settle, since its Vzz of about −0.43 changes by 0.33 on a coarser mesh of k-points.", "Vzz at other sites: Mg1 −0.06, Mg2 −0.02, Mg3 +0.09 (with η = 0.98, so of unsure sign), Mg4 +0.35, Mg5 +0.13. Vzz at Mg is unsure, since it changes much with the k-points.", "At another element's site that isn't called unsure, a coarser mesh of k-points may change the gradient by up to a quarter, or by 0.04 × 10²¹ V/m² where it is small."]}, "run_times": {"this_property": ["r²SCAN single point with electric field gradients (16 atoms, 700 k-points): 13 s on 16 vCPUs (AMD EPYC).", "r²SCAN single point with electric field gradients (16 atoms, 320 k-points): 27 s on 4 vCPUs (AMD EPYC).", "Together these used 5.3 vCPU-minutes."]}}